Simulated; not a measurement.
{"material": "amorphous SiO₂/largely crystalline HfO₂ with an oxide layer of 50% Al and 50% Mg", "family": "dipole layers between amorphous silica and largely crystalline hafnia", "design": {"dopant": "Al", "codopant": "Mg", "share": 50}, "added_cations_1e14_per_cm2": {"Al": 3.63, "Mg": 3.63}, "method": "Learned potentials made this structure. NEP89 quenched the two films, and PET-MAD relaxed them, and then, with every mass set to 25 u, melted the middle of the stack at 5000 K, held it at 3200 K for 4.5 ps, cooled it to 1400 K in 9 ps and then to 100 K, and relaxed it. r²SCAN at 500 eV (PAW, Γ point, dipole correction) then relaxed it for up to 12 steps, towards 0.12 eV/Å. Atoms tagged 0 stayed where the potentials put them, and those tagged 2 moved as one body. The undoped stacks' and crystalline oxides' values were calculated beforehand in the DFT code, with the same PAW files. A threshold shift is the vacuum step of a blank, which is the same stack with a layer of HfO₂, less this stack's.", "check_against_measurements": "This method missed its check: for six elements, differences between mean shifts were 0.32 V off, where 0.25 was allowed and predicting no change gives 0.44. That supports a large change's direction, and not its size. The other quantities are unchecked. Measured with Al alone, in other stacks: +40 mV for each 10¹⁴/cm² (Suarez-Segovia et al., IEEE Electron Device Letters), and +0.12 V for 0.56 nm of its oxide (Zheng et al., IEEE Transactions on Electron Devices, 2022).", "limits": "There is no silicon channel, gate metal or fixed charge, and the layer was put at the interface by hand. The potentials have no explicit long-range electrostatics. PET-MAD's energies favour large dipoles more than r²SCAN's do, so it probably exaggerates differences between layers. The slab's free faces can set its gap. The melt's height is fixed by an assumed volume for each oxide, which the added thickness mostly repeats.", "note": "This is one small glass. Its step scatters from glass to glass by 0.6 to 1.2 V, depending on the layer, so only the mean of many is a prediction. A state's shares are as the DFT code divides it among the atoms, and another division would give other shares.", "zero_of_the_shifts": "The blank only adds HfO₂ to HfO₂, which should shift nothing, yet its vacuum step lies 0.26 ± 0.05 V from that of the stack with no layer, for an unknown cause. So the zero of these shifts is unsure by about that much, and those from the blank were mostly more negative than the measured ones.", "threshold_shift_of_all_cells_V": {"mean": -0.264, "standard_error": 0.083, "cells": 128, "mean_from_the_stack_with_no_layer": 0.0}, "r2SCAN": {"vacuum_step_hafnia_less_silica_eV": -0.226, "slab_gap_eV": 3.969, "highest_filled_state_shares": {"O": 0.93, "Si": 0.0, "Hf": 0.07, "Mg": 0.0, "Al": 0.0}, "lowest_empty_state_shares": {"O": 0.69, "Si": 0.22, "Hf": 0.04, "Mg": 0.04, "Al": 0.01}, "threshold_shift_V": -1.366, "largest_force_left_eV_per_angstrom": 0.07, "dopants": {"Al": {"effective_coordination_number": 4.19, "oxygen_bond_angstrom": 1.786, "share_of_its_oxygens_on_Si": 0.41, "share_of_its_oxygens_on_Hf": 0.71}, "Mg": {"effective_coordination_number": 3.98, "oxygen_bond_angstrom": 2.007, "share_of_its_oxygens_on_Si": 0.47, "share_of_its_oxygens_on_Hf": 0.6}}, "Si_O_Si_bridges": 42, "oxygens_on_one_Si": 11, "O_O_bonds": 0}, "structure_from_the_learned_potentials": {"cell_angstrom": [10.5, 10.5, 28.0], "elements": "O O O Si O O Si O O Si Si Si O O Si Si O Si O Si O Si Si Si O O Si O Si O O O Si Si O O Si O O Si O O Si O O O O O O O O O O Si O Si Si O O Si O O O O O O O O Si O O O O O O O Hf Hf Hf Hf Hf Hf O Hf O Hf O O O O Hf O Hf O O O Hf O O Hf O O O O O O Hf Hf O O O O Hf Hf O O O O O O O O O O Hf O O O O O Hf Hf Hf Hf O Hf O Hf O O O O O Hf Mg Al Mg O O Al O Mg O O Al O O O O O Mg Al", "tags": "100100001000001110111101111100100010100001000010111100110001100001110101211222212111111212221122221122111111212121212111212221212211222212121221111111111111111111", "positions_angstrom": [[2.461, 8.637, 14.483], [1.394, 6.51, 7.352], [8.62, 4.161, 5.094], [0.572, 6.86, 11.124], [8.257, 10.079, 8.634], [5.277, 7.773, 5.566], [3.845, 8.242, 6.134], [9.301, 0.424, 6.532], [5.186, 8.436, 9.955], [4.896, 7.31, 8.844], [1.675, 0.043, 8.72], [8.517, 4.153, 8.222], [9.757, 8.275, 7.266], [2.667, 0.768, 7.683], [8.302, 9.484, 10.164], [6.966, 1.7, 10.901], [3.356, 5.44, 14.911], [6.628, 7.547, 6.42], [4.202, 6.031, 9.602], [3.393, 1.026, 10.94], [4.028, 2.028, 9.829], [5.898, 6.941, 12.652], [4.367, 3.67, 6.137], [5.555, 9.381, 11.201], [8.108, 7.856, 10.139], [9.652, 6.166, 11.546], [8.243, 6.292, 10.687], [0.987, 8.009, 12.178], [2.022, 5.938, 5.969], [6.277, 7.185, 7.987], [6.933, 6.119, 11.653], [3.202, 4.806, 6.002], [3.911, 0.792, 6.672], [8.727, 9.536, 7.183], [6.557, 2.395, 9.463], [3.847, 7.892, 7.738], [1.069, 8.071, 13.808], [3.892, 2.138, 5.714], [4.679, 3.568, 7.726], [0.535, 7.675, 8.072], [0.061, 2.708, 6.263], [8.46, 1.897, 11.351], [7.195, 4.681, 5.764], [7.486, 8.92, 6.352], [1.434, 8.998, 8.316], [0.747, 5.16, 5.252], [0.155, 9.336, 14.279], [3.81, 9.864, 5.891], [0.275, 7.191, 9.585], [9.399, 9.923, 11.212], [6.853, 10.328, 10.668], [2.948, 1.9, 12.268], [7.202, 4.192, 7.302], [10.064, 4.243, 5.914], [1.825, 3.503, 14.126], [3.63, 5.786, 11.11], [5.148, 2.332, 8.655], [7.341, 6.294, 5.703], [0.371, 0.977, 8.518], [1.763, 1.997, 13.453], [2.156, 0.241, 10.246], [2.702, 7.331, 5.38], [9.688, 4.899, 7.365], [8.979, 2.593, 8.339], [5.714, 4.137, 5.286], [1.94, 5.914, 11.254], [3.771, 4.45, 11.943], [8.275, 5.103, 9.555], [9.943, 1.676, 7.387], [4.341, 6.884, 12.082], [5.21, 1.019, 7.668], [4.307, 10.309, 11.509], [9.961, 0.846, 22.906], [4.681, 5.73, 17.325], [1.996, 1.973, 17.735], [1.212, 3.239, 20.89], [2.965, 4.656, 21.371], [1.212, 1.993, 22.478], [8.218, 7.238, 22.481], [0.086, 6.438, 16.466], [6.464, 4.657, 21.37], [7.944, 4.782, 18.23], [5.606, 3.283, 14.475], [8.634, 8.293, 18.289], [1.823, 7.434, 17.042], [3.731, 1.292, 16.655], [7.502, 9.121, 16.684], [8.223, 8.487, 20.898], [10.254, 1.846, 18.868], [1.214, 5.766, 21.091], [9.965, 9.902, 21.384], [1.216, 8.488, 20.898], [1.063, 3.513, 18.709], [10.242, 7.041, 18.594], [9.968, 8.534, 22.86], [2.963, 8.536, 22.854], [8.213, 1.991, 22.476], [2.962, 3.289, 22.846], [6.916, 10.117, 18.994], [5.313, 4.987, 15.436], [9.962, 3.287, 22.851], [4.713, 0.518, 21.087], [9.845, 9.825, 19.12], [8.238, 1.15, 16.774], [7.156, 2.791, 18.692], [3.216, 6.769, 19.422], [5.114, 6.876, 18.833], [1.646, 7.722, 19.012], [4.715, 5.77, 21.083], [1.177, 4.577, 16.882], [6.461, 3.288, 22.842], [2.962, 4.138, 19.218], [2.962, 9.904, 21.38], [8.274, 1.272, 18.798], [2.968, 6.094, 22.899], [6.117, 4.957, 19.332], [8.216, 0.514, 21.092], [9.822, 4.467, 19.196], [4.93, 8.484, 17.573], [2.669, 10.075, 16.672], [2.963, 0.848, 22.902], [6.001, 6.402, 14.149], [1.211, 0.516, 21.093], [4.711, 3.244, 20.887], [6.463, 9.905, 21.379], [5.53, 0.542, 16.182], [6.465, 6.094, 22.898], [7.298, 6.853, 18.504], [8.219, 3.239, 20.89], [8.216, 5.767, 21.087], [8.955, 10.074, 15.582], [4.82, 3.589, 18.489], [4.712, 1.994, 22.472], [4.716, 7.24, 22.477], [9.964, 6.092, 22.903], [9.965, 4.654, 21.375], [4.602, 1.646, 18.363], [1.215, 7.239, 22.482], [3.823, 3.361, 16.479], [6.466, 8.536, 22.851], [2.38, 9.647, 19.178], [4.714, 8.492, 20.895], [6.461, 0.847, 22.9], [1.022, 0.316, 18.217], [3.406, 8.202, 16.273], [2.442, 4.185, 15.749], [6.754, 2.192, 15.796], [8.952, 5.346, 16.645], [0.384, 1.519, 12.867], [6.071, 9.832, 17.398], [6.176, 8.55, 12.443], [4.708, 3.025, 12.807], [0.244, 0.184, 16.375], [5.838, 1.875, 11.946], [9.348, 0.781, 12.41], [0.762, 6.566, 14.382], [6.543, 4.029, 16.778], [8.46, 0.419, 13.899], [2.353, 1.094, 14.675], [9.631, 8.198, 16.443], [2.25, 5.267, 13.306], [1.559, 10.102, 15.252]]}, "structure_after_r2SCAN": {"cell_angstrom": [10.5, 10.5, 28.0], "elements": "O O O Si O O Si O O Si Si Si O O Si Si O Si O Si O Si Si Si O O Si O Si O O O Si Si O O Si O O Si O O Si O O O O O O O O O O Si O Si Si O O Si O O O O O O O O Si O O O O O O O Hf Hf Hf Hf Hf Hf O Hf O Hf O O O O Hf O Hf O O O Hf O O Hf O O O O O O Hf Hf O O O O Hf Hf O O O O O O O O O O Hf O O O O O Hf Hf Hf Hf O Hf O Hf O O O O O Hf Mg Al Mg O O Al O Mg O O Al O O O O O Mg Al", "tags": "100100001000001110111101111100100010100001000010111100110001100001110101211222212111111212221122221122111111212121212111212221212211222212121221111111111111111111", "positions_angstrom": [[2.42, 8.58, 14.315], [1.394, 6.51, 7.352], [8.62, 4.161, 5.094], [0.54, 6.812, 11.06], [8.257, 10.079, 8.634], [5.277, 7.773, 5.566], [3.845, 8.242, 6.134], [9.301, 0.424, 6.532], [5.178, 8.436, 9.944], [4.896, 7.31, 8.844], [1.675, 0.043, 8.72], [8.517, 4.153, 8.222], [9.757, 8.275, 7.266], [2.667, 0.768, 7.683], [8.288, 9.449, 10.144], [6.975, 1.667, 10.859], [3.308, 5.367, 14.773], [6.628, 7.547, 6.42], [4.204, 6.016, 9.556], [3.4, 1.004, 10.915], [4.025, 2.012, 9.809], [5.853, 6.912, 12.607], [4.367, 3.67, 6.137], [5.551, 9.369, 11.198], [8.08, 7.83, 10.105], [9.623, 6.149, 11.525], [8.215, 6.278, 10.671], [0.995, 8.019, 12.009], [2.022, 5.938, 5.969], [6.277, 7.185, 7.987], [6.892, 6.1, 11.606], [3.202, 4.806, 6.002], [3.911, 0.792, 6.672], [8.727, 9.536, 7.183], [6.563, 2.391, 9.435], [3.847, 7.892, 7.738], [1.036, 8.03, 13.641], [3.892, 2.138, 5.714], [4.679, 3.568, 7.726], [0.535, 7.675, 8.072], [0.061, 2.708, 6.263], [8.477, 1.864, 11.252], [7.195, 4.681, 5.764], [7.486, 8.92, 6.352], [1.434, 8.998, 8.316], [0.747, 5.16, 5.252], [0.104, 9.283, 14.096], [3.81, 9.864, 5.891], [0.212, 7.128, 9.531], [9.416, 9.875, 11.151], [6.85, 10.299, 10.652], [2.941, 1.89, 12.211], [7.202, 4.192, 7.302], [10.064, 4.243, 5.914], [1.757, 3.452, 14.024], [3.601, 5.757, 11.049], [5.148, 2.332, 8.655], [7.341, 6.294, 5.703], [0.371, 0.977, 8.518], [1.726, 1.956, 13.36], [2.162, 0.218, 10.236], [2.702, 7.331, 5.38], [9.688, 4.899, 7.365], [8.979, 2.593, 8.339], [5.714, 4.137, 5.286], [1.907, 5.866, 11.169], [3.746, 4.406, 11.839], [8.256, 5.083, 9.549], [9.943, 1.676, 7.387], [4.301, 6.855, 12.027], [5.21, 1.019, 7.668], [4.302, 10.291, 11.499], [9.874, 0.689, 22.688], [4.587, 5.62, 17.163], [1.898, 1.866, 17.523], [1.125, 3.082, 20.672], [2.877, 4.5, 21.153], [1.124, 1.837, 22.26], [8.13, 7.082, 22.263], [-0.02, 6.335, 16.271], [6.377, 4.501, 21.152], [7.867, 4.692, 18.041], [5.596, 3.244, 14.339], [8.522, 8.197, 18.071], [1.726, 7.35, 16.817], [3.652, 1.184, 16.464], [7.406, 9.018, 16.464], [8.136, 8.331, 20.68], [10.172, 1.726, 18.691], [1.126, 5.61, 20.872], [9.877, 9.746, 21.166], [1.128, 8.332, 20.68], [0.986, 3.392, 18.508], [10.138, 6.917, 18.351], [9.88, 8.378, 22.642], [2.876, 8.38, 22.636], [8.126, 1.835, 22.258], [2.874, 3.132, 22.628], [6.864, 9.978, 18.775], [5.259, 4.917, 15.323], [9.875, 3.131, 22.633], [4.625, 0.362, 20.869], [9.766, 9.694, 18.913], [8.18, 1.045, 16.621], [7.01, 2.645, 18.525], [3.104, 6.633, 19.212], [5.019, 6.761, 18.669], [1.55, 7.596, 18.79], [4.628, 5.614, 20.865], [1.108, 4.509, 16.719], [6.374, 3.131, 22.624], [2.886, 3.992, 19.014], [2.874, 9.748, 21.162], [8.19, 1.172, 18.65], [2.881, 5.937, 22.681], [6.042, 4.848, 19.137], [8.128, 0.358, 20.874], [9.733, 4.335, 18.987], [4.86, 8.376, 17.4], [2.606, 9.965, 16.514], [2.876, 0.692, 22.684], [5.96, 6.373, 14.095], [1.124, 0.36, 20.875], [4.623, 3.088, 20.669], [6.375, 9.749, 21.161], [5.46, 0.457, 15.989], [6.378, 5.938, 22.68], [7.212, 6.739, 18.274], [8.132, 3.082, 20.672], [8.128, 5.611, 20.869], [8.88, 9.986, 15.413], [4.769, 3.427, 18.333], [4.624, 1.838, 22.254], [4.629, 7.084, 22.259], [9.876, 5.936, 22.685], [9.877, 4.497, 21.157], [4.492, 1.495, 18.188], [1.128, 7.083, 22.264], [3.776, 3.25, 16.303], [6.379, 8.38, 22.633], [2.306, 9.508, 18.982], [4.627, 8.336, 20.677], [6.373, 0.691, 22.682], [0.947, 0.206, 18.06], [3.343, 8.101, 16.102], [2.406, 4.122, 15.635], [6.709, 2.104, 15.637], [8.858, 5.223, 16.432], [0.371, 1.494, 12.72], [5.987, 9.73, 17.193], [6.148, 8.519, 12.429], [4.693, 3.005, 12.707], [0.167, 0.059, 16.223], [5.84, 1.835, 11.891], [9.348, 0.744, 12.316], [0.711, 6.511, 14.162], [6.472, 3.924, 16.638], [8.404, 0.388, 13.751], [2.284, 1.015, 14.554], [9.522, 8.079, 16.199], [2.159, 5.214, 13.213], [1.491, 10.014, 15.113]]}, "run_times": ["melt and quench of 2 cells with the learned potential PET-MAD, 64 runs (162 atoms): 2,383 to 5,736 s each on 4 vCPUs (AMD EPYC, Intel Xeon).", "r²SCAN relaxation, 128 runs (162 atoms): 90 to 1,083 s each on 16 vCPUs (AMD EPYC, Intel Xeon).", "HSE06 single point, 4 runs (162 atoms): 473 to 665 s each on 16 vCPUs (AMD EPYC, Intel Xeon)."]}